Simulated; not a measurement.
{"formula": "LaCuZn3", "space_group": "Cmcm", "property": "relaxed structure and formation energy", "method": {"name": "r²SCAN", "program": "dft", "known_error": "On alloys and other crystals with few anions or none in our tests, it missed measured formation enthalpies by 0.05 eV per atom and volumes by 1.5% on average. Its competing phases and elements may have used any of our builds. Put on one zero, their energies agreed within 0.13 meV per atom in nine of ten, but about one magnetic run in fifty ended in another state."}, "notes": ["A learned potential took the relaxation's first steps, and DFT finished it. No distortion of lower symmetry was looked for, except any that an order of spins or orbitals brings, so the crystal may be unstable against one.", "The hull is built from a list of measured and predicted phases of these elements, in the same method. Most of those were relaxed by a learned potential and then loosely by DFT, which in a few left the potential's cell as it was.", "In our tests the cohesive energies of 22 transition metals missed by 0.4 eV per atom on average, and a compound carries its elements' errors in proportion.", "The states at the Fermi level are averaged over about 0.1 eV.", "A label such as Zn1 counts that element's sites, in the structure's order.", "The formation energy is relative to double hcp La, fcc Cu and hcp Zn.", "Our list of phases has no other structure of this formula, so none was compared."], "values": {"formation_energy_eV_per_atom": -0.302, "energy_above_hull_meV_per_atom": 39, "cohesive_energy_eV_per_atom": 2.75, "band_gap_eV": 0.0, "states_at_fermi_level_per_eV_per_atom": 0.66, "unenhanced_sommerfeld_coefficient_mJ_per_K2_per_mol_of_atoms": 1.57, "density_g_per_cm3": 7.06, "volume_Å3_per_atom": 18.75, "magnetic_order": "none", "dimensions_of_bonding": 3, "is_polar": false, "nearest_neighbours_Å": {"Cu–Zn": 2.44, "La–Cu": 3.13}, "neighbours": {"La": "4 Cu (2 at 3.13 and 2 at 3.34 Å) and 13 Zn at 3.30 to 3.55 Å", "Cu": "5 Zn (1 at 2.44 and 4 at 2.49 Å) and 4 La (2 at 3.13 and 2 at 3.34 Å)", "Zn1": "1 Cu at 2.44 Å, 4 Zn at 2.57 Å and 5 La (2 at 3.33, 2 at 3.34 and 1 at 3.55 Å)", "Zn2": "2 Cu at 2.49 Å, 6 Zn (3 at 2.57 to 2.60 and 3 at 3.10 to 3.37 Å) and 4 La (2 at 3.30 and 2 at 3.36 Å)"}, "lowest_mixture_of_other_formulas": [{"formula": "LaCu2Zn3", "space_group": "P6/mmm", "share_of_atoms": 0.6, "formation_energy_eV_per_atom": -0.313, "structure_is_by_analogy": true}, {"formula": "LaZn4", "space_group": "Cmcm", "share_of_atoms": 0.25, "formation_energy_eV_per_atom": -0.372, "structure_is_from": "the Materials Project"}, {"formula": "LaZn2", "space_group": "Imma", "share_of_atoms": 0.15, "formation_energy_eV_per_atom": -0.4, "structure_is_from": "the Materials Project"}], "energy_above_that_mixture_meV_per_atom": 39}, "structure": {"cell": {"a": 5.97, "b": 10.121, "c": 6.206}, "sites": [["La", "4c", 0, 0.2349, 0.25], ["Cu", "4c", 0, 0.6431, 0.25], ["Zn", "4c", 0, 0.884, 0.25], ["Zn", "8e", 0.2826, 0, 0]], "relaxed_in": "r²SCAN", "before_relaxation": {"source": "a calculated one from the Alexandria database", "space_group": "Cmcm", "cell": {"a": 5.945, "b": 10.565, "c": 6.143}, "sites": [["La", "4c", 0, 0.2355, 0.25], ["Cu", "4c", 0, 0.6459, 0.25], ["Zn", "4c", 0, 0.8795, 0.25], ["Zn", "8e", 0.2804, 0, 0]]}}, "notes_on_the_results": {"notes": ["The relaxed crystal is itself among the listed phases, one from Alexandria.", "No lower state came from starting with parallel or opposed spins."]}, "run_times": {"relaxation_and_ground_state": ["The learned potential PET-MAD, first guess at the structure, which DFT may not use (10 atoms): 11 s on 4 vCPUs (Intel Xeon).", "r²SCAN single point, 9 runs (10 atoms): from 9 s (180 k-points, light settings) to 30 s (180 k-points, spin-polarised, light settings) on 4 vCPUs (AMD EPYC), summing to 2.8 min.", "r²SCAN single point, 4 runs (20 atoms, spin-polarised, light settings): from 15 s (90 k-points) to 20 s (96 k-points) on 16 vCPUs (AMD EPYC), summing to 71 s.", "r²SCAN relaxation (10 atoms, 192 k-points, 8 steps): 14 s on 16 vCPUs (AMD EPYC).", "r²SCAN single point with band energies (10 atoms, 240 k-points, bands at 250 k-points): 18 s on 16 vCPUs (AMD EPYC).", "Together these used 39 vCPU-minutes."]}}